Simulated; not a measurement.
{"formula": "K8Na3Tl13", "space_group": "R-3m", "property": "orbital make-up of the electronic states", "method": {"name": "r²SCAN, with Löwdin's projections of the states", "program": "our DFT code", "known_error": "In our tests on 61 crystals, our DFT code and VASP agreed within 0.05 eV on a centre and 1 point on a share nine times in ten, but another choice of orbitals often changes a share by 10 to 60% of itself, and typically moves a centre by 0.1 eV, or by 0.3 for an early metal's d and 0.7 for a metal's p."}, "notes": ["Our DFT code projects the states on free atoms' orbitals, made orthogonal by Löwdin's method, and our own script averages over energy, so counts and shares are approximate.", "A shell's centre is the mean energy of the middle 80% of its filled states, over all its element's atoms, and its marks are the means around their 10% and 90% points. Its count includes its share of the bonds, so a formally empty shell has one too.", "Energies are from the Fermi level, and states are counted down to −17 eV. A shell may have gaps between its marks, so its centre is a mean and needn't be a level. Weight in a distant band can pull a mark far out, and the centre too.", "Densities of states are of both spins, and are converged to about 5%, except beside narrow peaks and in dips. Those at the Fermi level are averaged over about 0.1 eV, so beside a steep edge they take in its tail.", "The empty d shell of K isn't projected on, though those of Ca, Sr and Ba are. So the other atoms' figures take in part of that weight, and can read up to about a fifth higher than they would beside one of those three.", "The rest of the states lies in shells that aren't named, such as most elements' outer s, or in no orbital, as between the atoms. Most metals' empty p shells aren't projected on, so their neighbours' counts and shares take in part of that weight.", "These states are calculated without spin–orbit coupling, which would split Tl 6p."], "caution": "Some of these results are doubtful; see the notes after them.", "structure": {"cell": {"a": 11.127, "c": 23.388}, "sites": [["K", "6c", 0, 0, 0.2398], ["K", "18h", 0.1334, 0.8666, 0.4143], ["Na", "9d", 0.5, 0, 0.5], ["Tl", "3a", 0, 0, 0], ["Tl", "18h", 0.1085, 0.8915, 0.1057], ["Tl", "18h", 0.165, 0.835, 0.6905]], "relaxed_in": "r²SCAN", "starting_structure": "a calculated one from the Materials Cloud three-dimensional crystals database, as copied in the data set Massive Atomic Diversity"}, "values": {"filled_shells": {"K 3p": {"electrons_per_atom": 6.0, "centre_eV": -15.63, "lower_mark_eV": -15.8, "upper_mark_eV": -15.5}, "Tl 6s": {"electrons_per_atom": 1.6, "centre_eV": -5.68, "lower_mark_eV": -8.1, "upper_mark_eV": -3.5}, "Tl 6p": {"electrons_per_atom": 2.0, "centre_eV": -1.64, "lower_mark_eV": -7.1, "upper_mark_eV": -0.1}}, "states_at_the_fermi_level_per_eV_per_atom": 0.2, "mean_states_per_eV_per_atom_in_ranges_from_the_fermi_level": {"−1.5 to 0 eV": 0.63, "−0.3 to 0 eV": 0.89, "0 to 0.3 eV": 0.11, "0 to 1.5 eV": 0.31}, "shares_at_the_fermi_level_percent": {"Tl 6p": 83, "Tl 6s": 10, "the rest": 8}, "states_at_the_fermi_level_per_eV_per_atom_of_its_element": {"Tl 6s": 0.035, "Tl 6p": 0.3}}, "ground_state": {"method": "r²SCAN", "program": "our DFT code", "energy_above_hull_meV_per_atom": 0, "magnetic_order": "none"}, "notes_on_the_results": {"notes": ["Averaged over about 0.1 eV, the curve that gives the ranges' means has 0.452 at its own Fermi level, so the figures at the Fermi level depend much on how the states are smeared and sampled.", "Within 1.5 eV of the Fermi level the density of states, per eV and atom and averaged over about 0.1 eV, is highest (0.89) at −0.20 eV. It stays above half of that from −0.53 to +0.03 eV. Within 1.5 eV of the Fermi level it is lowest (0.039) at +0.60 eV."]}, "run_times": {"this_property": ["Our DFT code, r²SCAN single point with density of states (24 atoms, 4×4×4 k-mesh, 8×8×8 k-mesh for the density of states): 82 s on 16 vCPUs (AMD EPYC)."]}}